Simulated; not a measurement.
{"formula": "Sr2LaPd2", "space_group": "P4/mbm", "property": "plasma frequency and Fermi velocity", "method": {"name": "r²SCAN", "program": "The DFT code and BoltzTraP2 26.3.1", "known_error": "In our tests on 28 metals, its plasma frequencies missed the measured ones by 13% in the median and were mostly too high, most of all in the magnets Fe and FeSn, at 1.7 and 2.6 times the measured."}, "notes": ["BoltzTraP2 interpolated the bands from 484 irreducible k-points. The sums over the Fermi surface are at 300 K, without spin–orbit coupling. The plasma frequency is Drude's, unscreened. All electrons are taken to have one mean free path λ, which isn't calculated. Correlations that make electrons heavier are left out."], "values": {"plasma_frequency_eV": 2.53, "rms_fermi_velocity_1e5_m_per_s": 3.09, "resistivity_times_mean_free_path_1e-16_ohm_m2": 25.3, "lowest_plasma_frequency_eV": 2.24, "highest_plasma_frequency_eV": 3.01, "resistivity_times_mean_free_path_along_best_axis_1e-16_ohm_m2": 19.5, "resistivity_times_mean_free_path_along_worst_axis_1e-16_ohm_m2": 29.7}, "structure": {"cell": {"a": 7.839, "c": 4.735}, "sites": [["Sr", "4g", 0.1648, 0.6648, 0], ["La", "2b", 0, 0, 0.5], ["Pd", "4h", 0.3729, 0.8729, 0.5]], "relaxed_in": "r²SCAN", "starting_structure": "a calculated one from the Alexandria database"}, "ground_state": {"method": "r²SCAN", "program": "dft", "energy_above_hull_meV_per_atom": 93, "magnetic_order": "none"}, "notes_on_the_results": {"notes": ["The plasma frequency is 2.24 eV in the ab plane and 3.01 along c, with a root mean square of 2.53. On their own k-mesh, these sums have 0.74 states per eV and atom at the Fermi level.", "The resistivity times λ is 29.7 × 10⁻¹⁶ Ω m² in the ab plane and 19.5 along c, with a harmonic mean of 25.3."]}, "run_times": {"this_property": ["r²SCAN single point with band energies (10 atoms, 160 k-points, bands at 36 k-points): 38 s on 4 vCPUs (Intel Xeon).", "r²SCAN single point with band energies, 6 runs (10 atoms, 160 k-points): from 7 s (bands at 80 k-points) to 39 s (bands at 320 k-points) on 16 vCPUs, summing to 2.2 min.", "BoltzTraP2, band interpolation and Boltzmann transport, 4 runs (10 atoms): from 3 s (5 bands, 36 irreducible k-points) to 5 s (7 bands, 484 irreducible k-points) on 4 vCPUs (AMD EPYC), summing to 14 s.", "Together these used 39 vCPU-minutes."]}}